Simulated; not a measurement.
{"formula": "Ge2P2Se6", "space_group": "Pc", "property": "relaxed structure and formation energy", "method": {"name": "r²SCAN+rVV10", "program": "dft", "known_error": "On layered crystals in our tests, it missed measured formation enthalpies by 0.08 eV per atom and volumes by 1.9% on average. Its competing phases and elements may have used any of our builds. Put on one zero, their energies agreed within 0.13 meV per atom in nine of ten, but about one magnetic run in fifty ended in another state."}, "notes": ["A learned potential took the relaxation's first steps, and DFT finished it. No distortion of lower symmetry was looked for, except any that an order of spins or orbitals brings, so the crystal may be unstable against one.", "The hull is built from a list of measured and predicted phases of these elements, in the same method. Most of those were relaxed by a learned potential and then loosely by DFT, which in a few left the potential's cell as it was.", "A label such as Ge1 counts that element's sites, in the structure's order.", "The gap in r²SCAN+rVV10 is typically 20 to 30% too narrow, by our tests."], "values": {"formation_energy_eV_per_atom": -0.163, "energy_above_hull_meV_per_atom": 50, "cohesive_energy_eV_per_atom": 3.31, "band_gap_eV": 1.74, "gap_is_direct": false, "least_direct_gap_eV": 1.84, "density_g_per_cm3": 4.44, "volume_Å3_per_atom": 25.48, "magnetic_order": "none", "dimensions_of_bonding": 2, "is_polar": true, "nearest_neighbours_Å": {"P–Se": 2.18, "Ge–Se": 2.57}, "neighbours": {"Ge1": "5 Se (3 at 2.57 to 2.68 and 2 at 3.12 to 3.29 Å) [1 more Se at 3.58 Å]", "Ge2": "4 Se (3 at 2.57 to 2.65 and 1 at 3.19 Å) [GeSe₃ trigonal pyramid; 1 more Se at 3.32 Å]", "P1 and P2": "3 Se at 2.18 to 2.20 Å and 1 P at 2.24 Å", "Se1, Se3 and Se6": "1 P at 2.18 to 2.20 Å and 1 Ge at 2.57 to 2.68 Å (P–Se–Ge 86 to 95°)", "Se2, Se4 and Se5": "1 P at 2.19 to 2.20 Å and 2 Ge (1 at 2.61 to 2.66 and 1 at 3.12 to 3.29 Å)"}, "shortest_distances_of_other_pairs_Å": {"Ge–P": 3.25}, "lowest_mixture_of_other_formulas": [{"formula": "GeSe2", "space_group": "I-42d", "share_of_atoms": 0.6, "formation_energy_eV_per_atom": -0.301, "structure_is_from": "the Materials Project"}, {"formula": "PSe", "space_group": "P2_1/c", "share_of_atoms": 0.4, "formation_energy_eV_per_atom": -0.082, "structure_is_from": "the Materials Project"}], "energy_above_that_mixture_meV_per_atom": 50}, "measured": ["Measured on Ge2P2Se6 (amorphous): density 3.9 g/cm³ (glass)."], "structure": {"cell": {"a": 6.723, "b": 7.695, "c": 11.939, "beta": 124.42}, "sites": [["Ge", "2a", 0, 0.1015, 0], ["Ge", "2a", 0.4909, 0.3545, 0.468], ["P", "2a", 0.6418, 0.1417, 0.2378], ["P", "2a", 0.9008, 0.3528, 0.3671], ["Se", "2a", 0.072, 0.4522, 0.2679], ["Se", "2a", 0.1574, 0.2247, 0.5624], ["Se", "2a", 0.3938, 0.249, 0.0358], ["Se", "2a", 0.4858, 0.0611, 0.3497], ["Se", "2a", 0.6631, 0.4502, 0.8634], ["Se", "2a", 0.8704, 0.0721, 0.7528]], "relaxed_in": "r²SCAN+rVV10", "before_relaxation": {"source": "a guess, made by putting other elements into another crystal's structure, and relaxing or resizing it with learned potentials", "space_group": "Pc", "cell": {"a": 6.889, "b": 7.785, "c": 12.197, "beta": 124.07}, "sites": [["Ge", "2a", 0, 0.1046, 0], ["Ge", "2a", 0.4713, 0.3443, 0.4613], ["P", "2a", 0.6322, 0.1366, 0.2397], ["P", "2a", 0.8866, 0.3442, 0.3685], ["Se", "2a", 0.0579, 0.4433, 0.2736], ["Se", "2a", 0.1286, 0.217, 0.5592], ["Se", "2a", 0.3921, 0.2387, 0.0411], ["Se", "2a", 0.4735, 0.0609, 0.3466], ["Se", "2a", 0.657, 0.4618, 0.8693], ["Se", "2a", 0.8574, 0.0741, 0.7559]]}}, "notes_on_the_results": {"notes": ["Through its 5 Se, Ge1 shares an edge with 1 P, and corners with 3 Ge (Ge–Se–Ge 111 to 127°) and 3 P. Through its 4 Se, Ge2 shares an edge with 1 P, and corners with 3 Ge (Ge–Se–Ge 111 to 127°) and 2 P. Through its 3 Se, P1 shares an edge with 1 Ge, and corners with 2 Ge. Through its 3 Se, P2 shares an edge with 1 Ge, and corners with 3 Ge.", "The strongest bonds, judged by their lengths, form layers, and the shortest contact between those is Ge–Se at 3.29 Å.", "The formation energy is relative to diamond Ge, black P (measured enthalpies usually start from red P or else from white P, which lies higher) and trigonal Se.", "Another structure of this formula, one built by analogy with a form of SnPSe₃, in space group P2_1/c, whose strongest bonds, judged by their lengths, form a three-dimensional network, lies 8 meV per atom above the crystal.", "No moments survive from a start with parallel spins.", "The band gap is indirect, from the zone-boundary point k = (0.5, 0, −1) to a point near k = (0.5, 0.27, −1). At their nearest, the two edges' k-points lie 0.22 Å⁻¹ apart. The least direct gap lies at a point near k = (0.49, 0.18, −0.96). Here k is in the reciprocal axes of the conventional cell."]}, "run_times": {"relaxation_and_ground_state": ["The learned potential PET-MAD, first guess at the structure, which DFT may not use (20 atoms): 18 s on 4 vCPUs (AMD EPYC).", "r²SCAN+rVV10 single point (20 atoms, 24 k-points, spin-polarised): 16 s on 16 vCPUs (AMD EPYC).", "r²SCAN+rVV10 relaxation, 2 runs (20 atoms): 23 s (72 k-points, 2 steps) and 33 s (24 k-points, 10 steps) on 16 vCPUs (AMD EPYC).", "r²SCAN+rVV10 single point with band energies, 3 runs (20 atoms, 24 k-points): from 15 s (bands at 17 k-points) to 42 s (bands at 70 k-points) on 16 vCPUs (AMD EPYC), summing to 85 s.", "Together these used 43 vCPU-minutes."]}}